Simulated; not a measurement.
{"formula": "HgInAsSe", "space_group": "R3m", "property": "doping limits", "method": {"name": "r²SCAN+rVV10 supercells of the charged native defects, at one k-point, corrected for their size, and set against HSE06's band edges", "program": "VASP 6.6.1, with our DFT code for the band edges and the permittivity, and pydefect 0.10.1 for the correction", "known_error": "Where two crystals' limits differed by 0.75 eV or more, the one with the lower value had reached the higher measured carrier density in 26 of 26 p-type pairs, mostly against three oxides, and 36 of 47 n-type ones, and in wide gaps the limits can be too hopeful by 0.7 eV or more."}, "notes": ["A limit is the Fermi level at which the first of these native defects costs nothing, and says nothing of whether a dopant dissolves or is shallow."], "caution": "The crystal's structure or ground state is in some doubt; see the notes after the results.", "values": {"host_band_gap_eV": 0.2, "p_type_limit_above_valence_band_eV": 0.76, "n_type_limit_below_conduction_band_eV": -0.61, "growth_for_these_limits": "the only one that competing phases leave"}, "structure": {"cell": {"a": 4.311, "c": 21.274}, "sites": [["Hg", "3a", 0, 0, 0], ["In", "3a", 0, 0, 0.4926], ["As", "3a", 0, 0, 0.1207], ["Se", "3a", 0, 0, 0.6159]], "relaxed_in": "r²SCAN+rVV10", "starting_structure": "a calculated one, made by putting other elements into a structure from the Materials Project or the Crystallography Open Database and relaxing it with the learned potential PET-OMat"}, "ground_state": {"method": "r²SCAN+rVV10", "program": "our DFT code", "energy_above_hull_meV_per_atom": 24, "magnetic_order": "none"}, "notes_on_the_results": {"notes": ["The limits are from vacancies of Hg, In, As and Se; interstitial Hg, In, As and Se; the antisites Se on As, Se on Hg, Se on In, As on Hg, As on In, Hg on Se, Hg on As, In on Se, In on Hg, As on Se, Hg on In and In on As. Net charges are in brackets, with any spin. With its electrons paired, each is taken at its usual charges, or, if it has none, at growing charges of both signs, up to one that is too great for it, and beyond 4 only as far as its ions' full charges lead. Unpaired electrons are tried where one of those states has a level for them. A listed state needn't be the defect's stable one anywhere in the gap, and at a high charge may include carriers that the host traps beside it. The supercell has 48 atoms, and its images lie 11.4 Å apart. There, at one mean-value k-point, away from Γ, VASP relaxed 105 defect structures with PBEsol, and then, with r²SCAN+rVV10, each defect's best at each charge that it held. A relaxation stops, often at its first step in the second functional, once it is predicted to gain under 4 meV more in the first or 8 meV in the second, and that gain is counted. One that runs out of steps may have up to 50 meV left. The size correction (after Kumagai and Oba) uses a static permittivity of 16.0 to 18.5 by axis, from our DFT code's perturbation theory with r²SCAN. That functional gives this crystal next to no gap, so the permittivity is a rough one, from a coarse k-mesh that avoids the points of high symmetry.", "Aligned by the mean electrostatic potential, HSE06's valence-band top lies 0.18 eV below r²SCAN+rVV10's, and its conduction-band bottom 0.03 eV above r²SCAN+rVV10's, whose gap is 0.00 eV with the supercell's settings. Since its bands meet or nearly do, r²SCAN+rVV10's edges needn't be the same states as HSE06's, so whatever rests on them is rough. Spin–orbit coupling is left out, and may narrow that gap by up to a few tenths of an eV. The chemical potentials are bounded by the crystal's competing phases, calculated in our DFT code with r²SCAN+rVV10 at 0 K. Any lower form of its own formula is ignored. These energies put the crystal 24 meV per atom above its competing phases of other formulas, which is within the functional's error, so it is taken as level with them, which narrows the chemical potentials' range or fixes them.", "p-type limit: 0.76 eV, counted from the valence-band top into the gap. With the Fermi level there, In on Hg (+) costs nothing. This is with chemical potentials, counted from the elements at 0 K, of 0.00 eV for Hg, −0.72 eV for In, 0.00 eV for As and −0.65 eV for Se, in equilibrium with elemental As, elemental Hg, solid InAs from the Materials Project and solid HgIn₃AsSe₄ (structure by analogy).", "In that growth, with the Fermi level at the valence-band top, the formation energies, in the order in which the donors would pin it, are −0.76 eV for In on Hg (+), −0.36 eV for Se on As (+), 0.05 eV for Hg on Se (2+), 0.52 eV for As on In (2+), 0.59 eV for the Se vacancy (2+), 0.95 eV for In on Se (3+), 1.12 eV for As on Hg (3+), 1.22 eV for interstitial In (3+), 1.24 eV for Hg on As (3+), 1.28 eV for interstitial As (3+), 0.95 eV for As on Hg (2+, spin 1/2), 1.03 eV for interstitial Hg (2+), 1.70 eV for the As vacancy (3+), 1.40 eV for Hg on As (2+, spin 1/2), 1.48 eV for interstitial In (2+, spin 1/2), 1.63 eV for interstitial As (2+, spin 1/2), 0.91 eV for As on Hg (+), 0.92 eV for As on In (+, spin 1/2), 1.29 eV for interstitial As (+), 2.60 eV for Se on Hg (2+), 1.48 eV for In on Se (+), 1.63 eV for Hg on As (+), 1.79 eV for the As vacancy (+), 1.80 eV for interstitial In (+), 2.34 eV for Se on In (+) and 2.50 eV for Se on Hg (+, spin 1/2). Where a defect costs more at a greater charge, by these energies it never takes that charge with the Fermi level in the gap. In on Hg (+) has 3 Se at 2.63 Å and 1 As at 2.63 Å, where Hg had 1 As at 2.57 Å and 3 Se at 2.71 Å.", "n-type limit: −0.61 eV, counted from the conduction-band bottom into the gap, and so inside the band. Only with the Fermi level there would As on Se (−) cost nothing. This is in the same growth. The limit depends on how stable solid HgIn₃AsSe₄ really is, for which only a predicted structure was used.", "In that growth, with the Fermi level at the conduction-band bottom, the formation energies, in the order in which the acceptors would pin it, are 0.61 eV for As on Se (−), 0.92 eV for Hg on In (−), 1.93 eV for the Hg vacancy (2−), 3.30 eV for the In vacancy (3−), 2.52 eV for the Se vacancy (2−), 4.27 eV for the As vacancy (3−), 6.16 eV for Hg on Se (4−), 3.18 eV for Hg on Se (2−), 4.86 eV for Hg on Se (3−, spin 1/2), 5.06 eV for In on Se (3−), 5.10 eV for Hg on As (3−), 3.58 eV for the As vacancy (2−, spin 1/2), 1.93 eV for the Se vacancy (−, spin 1/2), 4.06 eV for In on As (2−), 4.07 eV for In on Se (2−, spin 1/2), 6.42 eV for interstitial As (3−), 4.30 eV for Hg on As (2−, spin 1/2), 4.75 eV for interstitial Se (2−), 2.39 eV for Hg on Se (−, spin 1/2), 2.52 eV for the As vacancy (−), 2.72 eV for interstitial As (−), 2.93 eV for In on Se (−), 3.03 eV for Hg on As (−), 3.40 eV for In on As (−, spin 1/2) and 3.87 eV for interstitial Se (−, spin 1/2). Where a defect costs more at a greater charge, by these energies it never takes that charge with the Fermi level in the gap. For a lower form of In on Se (3−) there is only a rough estimate from PBEsol, by which it would pin the Fermi level later. As on Se (−) has 3 Hg at 2.55 Å and 1 In at 2.57 Å, where Se had 1 In at 2.62 Å and 3 Hg at 2.71 Å.", "Se on Hg (4+), Se on Hg (3+), Se on In (3+), Se on In (2+), Hg on Se (4+), Hg on Se (3+), Hg on As (5+), Hg on As (4+), In on Se (5+) and In on Se (4+) are left out, since each doesn't hold that charge here, and takes electrons from the valence band or from distant atoms. Interstitial As (2−) and In on Hg (−) are left out, since each doesn't hold that charge here, and gives electrons to the conduction band or to distant atoms. Whether a defect holds a charge was tested only in PBEsol or r²SCAN, so a state that is left out might be held with the Fermi level between r²SCAN's band edge and HSE06's. A hole or an electron in a wide orbital that is made of a band's own states is taken to move with that band's edge from r²SCAN to HSE06. The formation energies above include that change, which is 0.06 eV for Hg on Se (4−), 0.03 eV for Hg on Se (−, spin 1/2), 0.03 eV for Hg on Se (3−, spin 1/2), 0.03 eV for Hg on As (2−, spin 1/2), 0.06 eV for In on Se (3−) and 0.03 eV for In on Se (2−, spin 1/2).", "The remaining notes are on the crystal's structure and ground state.", "The ground state's bands, in r²SCAN+rVV10, touch or overlap only slightly, and that functional can close a real gap."]}, "run_times": {"this_property": ["Our DFT code, r²SCAN single point, 2 runs (4 atoms): 4 s (108 k-points) and 31 s (2,048 k-points) on 4 vCPUs (AMD EPYC).", "Our DFT code, r²SCAN single point with band energies, 2 runs (4 atoms, 500 k-points): 13 s (bands at 3 k-points) and 22 s (bands at 213 k-points) on 4 vCPUs (AMD EPYC).", "Our DFT code, r²SCAN single point with band energies (4 atoms, 500 k-points, bands at 663 k-points): 14 s on 16 vCPUs (AMD EPYC).", "Our DFT code, HSE06 single point (4 atoms, 196 k-points): 37 s on 16 vCPUs (AMD EPYC).", "Our DFT code, HSE06 single point with band energies, 2 runs (4 atoms, 196 k-points, bands at 3 k-points): 47 to 57 s each on 16 vCPUs (AMD EPYC).", "Our DFT code, r²SCAN single point with band energies (4 atoms, 196 k-points, bands at 4 k-points): 4 s on 4 vCPUs (AMD EPYC).", "Our DFT code, r²SCAN DFPT permittivity and Born charges with their ground state (4 atoms, 64 k-points): 82 s on 4 vCPUs (AMD EPYC).", "Our DFT code, r²SCAN DFPT Γ-point phonons with their ground state (4 atoms, 64 k-points): 3.2 min on 4 vCPUs (AMD EPYC).", "pydefect, finite-size charge corrections, 156 runs: 2 to 5 s each on 4 vCPUs (AMD EPYC), summing to 6.5 min.", "Its runs, timed or not, include those on the perfect crystal, and any on an element, but not those behind its hull of competing phases."]}}